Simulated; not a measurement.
{"formula": "CaMg2As2", "space_group": "P-3m1", "property": "vacancy", "of": {"defect": "Mg vacancy", "charge": 0}, "method": {"name": "r²SCAN supercell, relaxed in a fixed cell", "program": "dft", "known_error": "In 25 pure metals the vacancy's energy was 0.3 eV from the measured one on average and up to 1.1 eV off, and five vacancies other than O's in compounds with a gap were 0.2 to 1.1 eV too low; no alloy or metallic compound was checked, and of magnetic compounds only two oxides, whose O vacancies were 0.3 and 0.9 eV too high."}, "notes": ["It is in a supercell of 60 atoms that repeats every 11.2 Å.", "In the compound the chemical potential of Mg is at most its element's, and wherever it is lower, the vacancy costs less by as much.", "This functional tends to spread holes that may really be localised, with a distortion and a deep level, and no starting structure was made to localise a single one.", "Only the neutral defect was calculated, though in a crystal with a gap a charged one may cost less.", "The remaining notes are on the crystal's structure and ground state.", "The gap in r²SCAN is typically 20 to 30% too narrow, by our tests."], "caution": "Some of these results are doubtful; see the notes after them.", "structure": {"cell": {"a": 4.347, "c": 7.117}, "sites": [["Ca", "1a", 0, 0, 0], ["Mg", "2d", "1/3", "2/3", 0.3662], ["As", "2d", "1/3", "2/3", 0.7492]], "relaxed_in": "r²SCAN", "starting_structure": "a measured one from the Crystallography Open Database"}, "values": {"formation_energy_with_its_atom_put_in_its_element_eV": 3.35, "the_same_with_no_atom_moved_eV": 3.81, "element_as": "hcp Mg (space group P6_3/mmc)", "change_of_net_moment_muB": 0.0}, "ground_state": {"method": "r²SCAN", "program": "dft", "energy_above_hull_meV_per_atom": 0, "magnetic_order": "none"}, "notes_on_the_results": {"notes": ["Relaxing moves the nearest atoms: 4 As by 0.05 to 0.22 Å outwards; 3 Mg by 0.23 Å inwards.", "The crystal's gap in r²SCAN is 1.67 eV, and the vacancy leaves 2.0 holes in the valence band or near it. Electrons or holes crowd the band of so small a cell, and an estimate of that, 0.30 eV, has been taken off the energy. Even so, the vacancy's energy can lie 0.5 eV from a lone one's.", "A learned potential (PET-OMat) gave DFT its first guess, and found no other low minimum by pushing the atoms around this vacancy. Two further starting structures for DFT had a new bond between two of the vacancy's anions. Those gave no clearly lower form. Also relaxed: the same site from a starting structure with bonded anions, 1.01 eV higher (its largest move is As's 0.83 Å and its shortest new contact is As–As at 2.76 Å)."]}, "run_times": {"this_property": ["The learned potential PET-OMat, relaxations of a supercell with a vacancy (59 atoms, 1 defect position): 26 s on 16 vCPUs (AMD EPYC).", "r²SCAN relaxation in a fixed cell, 6 runs (4 k-points): from 14 s (59 atoms, 4 steps) to 42 s (59 atoms, 8 steps) on 16 vCPUs, summing to 2.6 min.", "r²SCAN single point, 9 runs (59 atoms, spin-polarised): from 14 s (4 k-points) to 96 s (3×3×3 k-mesh) on 16 vCPUs (AMD EPYC), summing to 6.0 min.", "r²SCAN single point, 2 runs (5 atoms): 5 s (48 k-points) and 5 s (324 k-points) on 4 vCPUs.", "Together these used 2.4 vCPU-hours.", "Its runs, timed or not, include those on the perfect crystal, but not any shared ones behind its element's energy."]}}